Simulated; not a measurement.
{"formula": "EuB6", "space_group": "Pm-3m", "property": "surface energy and work function", "of": {"face": "(1 0 0)", "termination": "half a plane of Eu, with B at 0.84 Å beneath it as cut"}, "method": {"name": "r²SCAN on a slab", "program": "dft", "known_error": "In our r²SCAN tests on four faces of Fe and Ni, work functions were 0.25 to 1.0 eV too low, and Fe's mean surface energy matched measurement; other magnets' are untested."}, "notes": ["The slab was started in the crystal's magnetic order, and no other was tried at the face.", "The surface stress is rough: in our test on one face of a metal, it went from 0.8 to 1.9 N/m with the mesh and the thickness.", "The moments are sizes, for each element's outermost atoms, however deep those lie. Each is within a sphere whose radius is about 0.4 of its atom's shortest bond, so a change in that bond at the face changes the value by that alone.", "The cut leaves half of one plane on each side, and a face that ends in a whole plane can have very different values.", "The cut breaks 69.6 Eu–B (3.05 Å) and 5.8 B–B (1.67 Å) bonds per nm², for the two new faces together.", "The slab is bare and stoichiometric. A learned potential (PET-OMat) chose its cut and starting positions, from which r²SCAN relaxed it. A reconstruction may have been missed, and no other thickness was tried.", "The remaining notes are on the crystal's structure and ground state.", "r²SCAN puts Eu's filled 4f levels too high, which narrows the gap of a compound of divalent Eu or closes it, and its volume can be 5% too small. It also binds trivalent Eu too weakly, by about 0.6 eV for each Eu atom beyond its usual error, in our test against measurement.", "r²SCAN can choose the wrong magnetic order in a metal."], "caution": "The crystal's structure or ground state is in some doubt; see the notes after the results.", "structure": {"cell": {"a": 4.153}, "sites": [["Eu", "1a", 0, 0, 0], ["B", "6f", 0.2016, 0.5, 0.5]], "relaxed_in": "r²SCAN", "starting_structure": "a measured one from the Crystallography Open Database", "slab": {"atoms": 56, "thickness_A": 16.6, "surface_cell": {"a": 4.15, "b": 8.31, "gamma": 90.0}}}, "values": {"surface_energy_J_per_m2": 2.59, "work_function_eV": 2.74, "tensile_surface_stress_averaged_over_directions_N_per_m": -1.2, "outer_atoms_move_out_from_slab_middle_A": {"Eu": -0.38}, "moment_within_spheres_of_topmost_atoms_μB": {"Eu": 6.8}, "their_moment_within_spheres_in_the_crystal_μB": {"Eu": 6.73}}, "measured": ["Measured on EuB6 (Pm-3m): work function 4.9 eV (probably apparent work function, thermionic emission).", "Measured on EuB6 (Pm-3m): work function 4.9 eV (thermionic constant term, thermionic emission)."], "ground_state": {"method": "r²SCAN", "program": "dft", "energy_above_hull_meV_per_atom": 0, "magnetic_order": "antiferromagnetic", "kind_of_order_is_decided_in_this_method": false}, "notes_on_the_results": {"notes": ["Another cut of this face gives 2.52 J/m², as the mean of its two sides.", "The remaining notes are on the crystal's structure and ground state.", "The magnetic order is undecided, since the lowest states are too close to rank with confidence."]}, "run_times": {"this_property": ["The learned potential PET-OMat, first guess at the structure, which DFT may not use (28 atoms): 11 s on 4 vCPUs (AMD EPYC).", "The learned potential PET-OMat, screening and relaxations of candidate slabs, 5 runs: from 11 s (at most 96 atoms) to 4.6 min (at most 200 atoms, 4 faces) on 16 vCPUs, summing to 9.1 min.", "r²SCAN relaxation in a fixed cell, 4 runs (spin-polarised, cell with vacuum): from 39 s (28 atoms, 81 k-points, 7 steps) to 3.2 min (112 atoms, 21 k-points, 7 steps) on 16 vCPUs (AMD EPYC), summing to 8.6 min.", "r²SCAN single point, 8 runs (spin-polarised): from 28 s (28 atoms, 784 k-points) to 4.4 min (112 atoms, 40 k-points, cell with vacuum) on 16 vCPUs (AMD EPYC), summing to 17 min.", "Together these used 9.2 vCPU-hours.", "These runs were for 4 cuts of its faces together."]}}